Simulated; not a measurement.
{"formula": "Li2FeGaO4", "space_group": "P2/m", "property": "magnetic ordering temperature, exchange couplings and magnons", "method": {"name": "r²SCAN+U (U = 2.5 eV on Fe) fit to collinear orders' energies, with a classical Monte Carlo", "program": "The DFT code and UppASD 6.0.2", "known_error": "On oxides and fluorides with a U it was mostly too low, and came within a quarter of the measured ordering temperature for 7 of 9 in our first test but only 1 of 11 in a second, where it gave 0.1 to 2 times the measured one, and it was far too high for a ferromagnetic iodide."}, "notes": ["The couplings are from the energies of collinear orders, with the relaxed crystal held. 26 runs were made, in cells of up to 32 atoms. The k-meshes have 30 to 72 points.", "The magnons are from linear spin-wave theory without anisotropy.", "The Curie–Weiss temperature is much rougher than an ordering temperature, and can have the wrong sign where couplings compete.", "A coupling's neighbours are the number of such pairs that an atom of its first site has, on average.", "With the same couplings, quantum spins S would have mean-field and Curie–Weiss temperatures (S + 1)/S times as large as these classical ones.", "With a U the couplings and magnons may still be too strong. Classical spins order too low, which can hide that in the temperature.", "The remaining notes are on the crystal's structure and ground state.", "In our tests on oxides, the gap in r²SCAN with a U missed measured ones by 0.5 eV on average, and was about as often too wide as too narrow.", "r²SCAN+U can choose the wrong magnetic order, or give one to a crystal that really has none."], "values": {"neel_temperature_K": 38, "mean_field_temperature_K": 79, "curie_weiss_temperature_K": 16, "model_keeps_the_order": true, "magnon_bandwidth_meV": 16, "fastest_magnon_speed_km_per_s": 2.4, "slowest_magnon_speed_km_per_s": 0.36, "mean_spins_with_what_they_induce_μB": {"Fe": 5.0}, "chief_couplings": [{"pair": "Fe–Fe", "distance_Å": 2.93, "neighbours": 2, "spins": "parallel", "J_meV": 8.2}, {"pair": "Fe–Fe", "distance_Å": 5.09, "neighbours": 2, "spins": "opposed", "J_meV": -0.34}, {"pair": "Fe–Fe", "distance_Å": 5.11, "neighbours": 2, "spins": "parallel", "J_meV": 0.06}, {"pair": "Fe–Fe", "distance_Å": 5.86, "neighbours": 2, "spins": "parallel", "J_meV": -1.6}, {"pair": "Fe–Fe", "distance_Å": 5.88, "neighbours": 4, "spins": "opposed", "J_meV": -1.5}, {"pair": "Fe–Fe", "distance_Å": 5.88, "neighbours": 2, "spins": "opposed", "J_meV": -0.4}, {"pair": "Fe–Fe", "distance_Å": 5.88, "neighbours": 4, "spins": "parallel", "J_meV": -0.27}, {"pair": "Fe–Fe", "distance_Å": 6.58, "neighbours": 4, "spins": "opposed", "J_meV": -0.13}]}, "structure": {"cell": {"a": 5.092, "b": 2.929, "c": 5.11, "beta": 109.51}, "sites": [["Li", "1a", 0, 0, 0], ["Li", "1e", 0.5, 0.5, 0], ["Fe", "1f", 0, 0.5, 0.5], ["Ga", "1g", 0.5, 0, 0.5], ["O", "2m", 0.2475, 0, 0.7286], ["O", "2n", 0.2626, 0.5, 0.2743]], "relaxed_in": "r²SCAN+U (U = 2.5 eV on Fe)", "starting_structure": "a calculated one, made by putting other elements into a structure from the Materials Project or the Crystallography Open Database and relaxing it with the learned potential PET-OMat"}, "ground_state": {"method": "r²SCAN+U", "program": "dft", "energy_above_hull_meV_per_atom": 39, "magnetic_order": "antiferromagnetic"}, "notes_on_the_results": {"notes": ["They are fitted to E = −Σ J e·e over pairs of unit vectors, so a positive J favours parallel spins. There are 8 couplings, out to 6.6 Å, which take in those of longer bonds. The fit misses the energies by 0.07 meV per spin, where those energies span 23 meV per spin.", "All of one atom's couplings add up to: Fe +20.3 meV. In such a sum each counts as positive where it favours this order. In the model, parallel spins lie 8.1 meV per spin above this order, with the structure held.", "In the model this order is stable against every small turn, so no spiral, canting or other order lies lower."]}, "run_times": {"this_property": ["r²SCAN+U single point, 14 runs (16 atoms, spin-polarised): from 16 s to 26 s (both of those: 70 k-points) on 4 vCPUs (Intel Xeon), summing to 4.9 min.", "r²SCAN+U single point, 12 runs (32 atoms, spin-polarised): from 7 s (36 k-points) to 18 s (30 k-points) on 16 vCPUs, summing to 2.3 min.", "UppASD, classical Heisenberg Monte Carlo temperature scan with the model's ground state and spin waves (2 spins and 22 couplings per cell, supercells of some thousands of spins): 23 s on 16 vCPUs (AMD EPYC).", "Together these used 63 vCPU-minutes."]}}